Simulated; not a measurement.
{"formula": "Y6PdBr10", "space_group": "P-1", "property": "dielectric response", "method": {"name": "r²SCAN perturbation theory for the field, and r²SCAN+rVV10 finite displacements for the vibrations, at 0 K", "program": "dft", "known_error": "In our tests against measurements, in r²SCAN, electronic permittivities over 5, in transition metals' compounds, were typically 16% too high (12 crystals), and static ones under 20 in those compounds were 13% off (10, mostly measured at room temperature)."}, "notes": ["In our tests on crystals that have gaps under 1.5 eV and no Pb or Bi, the electronic permittivity was up to 40% off.", "The indices and the reflectance, at normal incidence, hold well below the gap and above the vibrations, and the polarisability is by Clausius and Mossotti's relation. A single permittivity is a mean over directions, and the single index and the reflectance follow from the mean electronic permittivity. The principal indices are listed lowest first, and the birefringence is their spread.", "Tensors have x along a and y in the plane of a and b, and a Born tensor is that of the atom at its site's listed position, with a row for each direction of the field. An element's sites are numbered in the structure's order.", "The listed frequencies are harmonic, at Γ and transverse, with each degenerate set given once. Stability away from Γ wasn't calculated."], "caution": "Some of these results are doubtful; see the notes after them.", "values": {"static_permittivity": 10.8, "electronic_permittivity": 7.08, "ionic_permittivity": 3.76, "refractive_index": 2.66, "principal_refractive_indices": [2.435, 2.734, 2.801], "birefringence": 0.366, "reflectance_below_the_gap": 0.206, "electronic_polarisability_Å3_per_formula_unit": 83.7, "static_permittivity_tensor": [[12.2, -0.8, -0.36], [-0.8, 10.4, -1.3], [-0.36, -1.3, 9.95]], "electronic_permittivity_tensor": [[7.66, -0.32, -0.06], [-0.32, 6.77, -0.82], [-0.06, -0.82, 6.82]], "born_charges_e": [{"site": "Y1", "mean": 2.83, "tensor": [[3.08, -0.1, -0.04], [-0.15, 3.72, 0.1], [0.09, 0.17, 1.68]]}, {"site": "Y2", "mean": 2.96, "tensor": [[2.93, -0.5, -0.18], [-0.46, 2.55, -0.59], [0.05, -0.64, 3.4]]}, {"site": "Y3", "mean": 2.5, "tensor": [[3.07, -0.01, -0.19], [0.1, 2.03, 0.03], [-0.22, -0.18, 2.4]]}, {"site": "Pd", "mean": -3.4, "tensor": [[-3.91, 0.54, 0.42], [0.39, -3.43, 0.22], [0.13, 0.51, -2.87]]}, {"site": "Br1", "mean": -1.47, "tensor": [[-0.93, 0.53, 0.29], [0.66, -2.71, 0.15], [0.19, 0.05, -0.78]]}, {"site": "Br2", "mean": -1.26, "tensor": [[-1.81, 0.11, 0.18], [0.07, -0.92, -0.04], [0.19, 0.03, -1.07]]}, {"site": "Br3", "mean": -1.47, "tensor": [[-0.93, -0.14, 0.08], [-0.19, -0.83, 0.75], [0.01, 0.87, -2.65]]}, {"site": "Br4", "mean": -1.08, "tensor": [[-1.03, -0.15, -0.26], [-0.09, -1.39, -0.49], [-0.26, -0.54, -0.83]]}, {"site": "Br5", "mean": -1.29, "tensor": [[-2.43, -0.01, -0.09], [-0.13, -0.72, -0.01], [-0.11, -0.02, -0.72]]}], "infrared_active_frequencies_cm-1": [46, 48, 57, 74, 75, 86, 95, 99, 104, 109, 113, 121, 138, 145, 149, 151, 158, 163, 165, 167, 190, 211, 218, 222], "permittivity_that_each_adds": [0.12, 0.1, 0.16, 0.02, 0.04, 0.03, 0.08, 0.04, 0.05, 0.01, 0.02, 0.01, 0.4, 0.23, 0.41, 0.58, 0.21, 0.08, 0.32, 0.1, 0.14, 0.26, 0.17, 0.18], "other_optical_frequencies_cm-1": [40, 49, 49, 56, 63, 73, 84, 86, 87, 100, 102, 109, 120, 124, 129, 137, 140, 149, 160, 168, 175, 182, 198, 211], "highest_polar_longitudinal_frequency_cm-1": 234}, "structure": {"cell": {"a": 7.213, "b": 9.058, "c": 9.062, "alpha": 108.76, "beta": 97.17, "gamma": 106.13}, "sites": [["Y", "2i", 0.0227, 0.6912, 0.9009], ["Y", "2i", 0.1254, 0.0423, 0.7455], ["Y", "2i", 0.3742, 0.1437, 0.1847], ["Pd", "1a", 0, 0, 0], ["Br", "2i", 0.0898, 0.371, 0.8206], ["Br", "2i", 0.2016, 0.7288, 0.637], ["Br", "2i", 0.2673, 0.084, 0.4645], ["Br", "2i", 0.373, 0.4702, 0.2781], ["Br", "2i", 0.4479, 0.8182, 0.0881]], "relaxed_in": "r²SCAN+rVV10", "starting_structure": "a calculated one from the Materials Project"}, "ground_state": {"method": "r²SCAN+rVV10", "program": "dft", "energy_above_hull_meV_per_atom": 14, "magnetic_order": "none"}, "notes_on_the_results": {"notes": ["The least direct gap is only 0.55 eV in r²SCAN+rVV10, whose gaps are usually too narrow, so the electronic permittivity and the figures that grow with it may be too large. In our tests r²SCAN's ε∞ was 7% above measurement in GaAs, but 29% in Cu₂O, whose band edge has d states.", "Of the 3.76 that the ions add to the mean permittivity, 0.58 comes from the vibration at 151 cm⁻¹ (kinetic energy 60% Br and 36% Y), 0.41 from that at 149 cm⁻¹ (59% Br and 31% Y) and 0.40 from that at 138 cm⁻¹ (52% Br, 30% Y and 18% Pd). The lowest vibration that adds 0.1 or more is at 46 cm⁻¹ (92% Br), and adds 0.12. The polar vibrations' mean frequency, weighted by what each adds and taken over inverse squares, is 111 cm⁻¹.", "The lowest optical vibration's kinetic energy is 97% Br, and the highest one's 53% Pd and 46% Y.", "The structure's symmetry forbids piezoelectricity.", "The remaining notes are on the crystal's structure and ground state.", "In r²SCAN+rVV10, a gap as narrow as this crystal's is often half the real one, or less."]}, "run_times": {"this_property": ["r²SCAN+rVV10 finite-difference Γ-point phonons with their ground state (17 atoms, 80 k-points): 13 min on 16 vCPUs (Intel Xeon).", "r²SCAN DFPT permittivity and Born charges with their ground state (17 atoms, 80 k-points, 150-point k-mesh for the density and further k-points of its own for the field's response): 9.7 min on 16 vCPUs (AMD EPYC).", "Together these used 5.9 vCPU-hours."]}}